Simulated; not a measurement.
{"material": "amorphous In₅₈Sn₃₁Si₆W₅ oxide", "family": "amorphous oxide semiconductors", "design": {"base": "In", "second": "Si", "second_percent": 6, "third": "Sn", "third_percent": 31, "fourth": "W", "fourth_percent": 5}, "nominal_atomic_percent": {"In": 21.01, "O": 63.77, "Si": 2.17, "Sn": 11.23, "W": 1.81}, "method": "One cell of this glass, which learned potentials quenched from the melt and DFT then relaxed. One cell's values scatter about the glass's. Springs kept the hot anions from pairing. So fast a quench leaves more disorder than a real glass has, and the composition may really crystallise or unmix. VASP then calculated the cells in r²SCAN+rVV10 at one k-point, without spin. A cell counts as relaxed if no force is over 0.15 eV/Å. A learned potential proposes how the ions follow a strain or a field, and directions in which it slides are pinned. That can leave one cell's modulus a fifth too high. The moduli are Voigt's averages, an upper bound. Neighbours are counted within 1.32 times the cation's usual distance to its three nearest anions, and their means are over the cations. The mean bond length averages each kind of bond's median. The formation energy is from the elements' crystals and molecules, whose runs had their own cutoff and k-meshes, with no correction. The electrons' responses are plain r²SCAN's. The spectrum is of independent electrons on a finer mesh, with the empty bands raised by HSE06's shift. Tauc's line is fitted where α is 30,000 to 200,000 per cm, and no gap is given where it ends well below the cells' lowest transitions. The index is at 633 nm, from ε∞ in a finite field, with that spectrum's dispersion.", "check_against_measurements": {"summary": "Against measurements on dense films and bulk glasses of oxides and oxynitrides, this method's mean error, and its root-mean-square error in a change, were: density 1% low and 5% (45 cases); Young's modulus 18% low and 21% (29 cases); index 1% high and 3% (34 cases); dielectric constant κ 3% low and 37% (76 cases); Tauc gap 13% low and 23% (31 cases, and 1 with no value). Over amorphous materials of all sorts, they were 1% high and 2% for 50 bond lengths, and 1% high and 13% for 53 coordination numbers. No formation energy or thermal conductivity was compared.", "properties": {"density": {"bar": "met", "least_change_taken_as_resolved": "12%"}, "Young's modulus": {"bar": "missed, with an error in a change of 21% (23% among films), against a bar of 11% and 64% for predicting no change", "least_change_taken_as_resolved": "26%"}, "refractive index": {"bar": "missed, with an error in a change of 4.1% among films, against a bar of 3.5% and 19% for predicting no change", "least_change_taken_as_resolved": "7%"}, "dielectric constant κ": {"bar": "missed, with an error in a change of 37% (45% among films), against a bar of 15% and 90% for predicting no change", "least_change_taken_as_resolved": "57%"}, "mean bond length": {"bar": "missed, with an error in a change of 2.7% among films, against a bar of 2% and 22% for predicting no change", "least_change_taken_as_resolved": "4%"}, "mean coordination number": {"bar": "missed, with an error in a change of 13% (15% among films), against a bar of 10% and 69% for predicting no change", "least_change_taken_as_resolved": "17%"}}}, "atoms_in_the_cell": {"In": 20, "O": 62, "Si": 2, "Sn": 11, "W": 2}, "density_g_per_cm3": 6.422, "youngs_modulus_gpa": 103.506, "mean_coordination": 5.657, "mean_bond_length_angstrom": 2.101, "formation_energy_ev_per_atom": -1.878, "bulk_modulus_gpa": 101.225, "shear_modulus_gpa": 38.925, "failures": [], "structure_from_the_learned_potential": {"cubic_cell_side_angstrom": 10.918, "positions_angstrom": {"In": [[4.129, 1.004, 0.215], [7.187, 5.991, 9.152], [5.924, 8.839, 1.069], [0.701, 8.869, 7.403], [9.258, 5.655, 4.515], [9.879, 3.48, 10.123], [10.912, 4.597, 2.217], [0.34, 10.435, 4.624], [0.662, 10.672, 10.477], [4.274, 5.998, 7.034], [10.37, 8.542, 1.977], [8.878, 0.821, 1.538], [8.867, 2.431, 4.608], [3.791, 9.858, 3.773], [2.059, 3.916, 5.525], [2.607, 4.366, 10.461], [0.206, 6.797, 10.35], [8.076, 6.606, 1.301], [6.479, 0.502, 6.158], [9.661, 0.642, 7.817]], "O": [[0.734, 5.209, 4.156], [8.553, 1.321, 6.256], [7.938, 8.718, 2.013], [9.222, 5.136, 8.699], [4.774, 7.662, 8.188], [3.309, 5.812, 3.306], [2.087, 6.256, 0.096], [4.56, 2.27, 1.915], [1.374, 7.792, 2.574], [7.575, 9.749, 5.61], [6.042, 4.893, 7.902], [8.744, 1.957, 9.358], [6.075, 6.715, 1.897], [1.479, 2.606, 6.932], [7.224, 2.213, 1.644], [7.715, 10.459, 8.275], [5.954, 8.868, 3.694], [0.997, 8.465, 5.395], [4.934, 10.15, 7.216], [3.147, 2.143, 9.09], [10.303, 5.129, 0.324], [0.612, 1.161, 8.948], [10.239, 9.765, 9.037], [2.43, 2.764, 3.819], [4.96, 0.407, 4.556], [7.784, 0.164, 3.242], [4.08, 8.749, 10.564], [7.428, 4.918, 0.11], [6.893, 7.841, 10.284], [9.709, 9.268, 3.856], [1.961, 10.813, 3.345], [5.657, 2.525, 10.236], [10.073, 6.247, 6.245], [4.296, 4.594, 0.764], [1.811, 3.606, 1.48], [0.966, 3.65, 9.358], [9.256, 3.936, 3.257], [7.77, 10.658, 10.899], [1.123, 8.701, 0.014], [10.589, 10.561, 1.404], [2.501, 9.46, 8.396], [6.665, 2.232, 4.597], [3.618, 8.011, 4.761], [0.199, 7.053, 8.336], [8.482, 7.47, 8.144], [2.421, 5.874, 6.122], [6.095, 1.814, 7.755], [9.747, 6.516, 2.551], [5.543, 6.055, 5.308], [5.571, 4.295, 3.132], [10.405, 2.288, 1.073], [3.556, 4.75, 8.661], [10.616, 1.387, 3.75], [2.133, 0.832, 0.656], [4.065, 8.354, 2.218], [5.161, 10.716, 1.669], [8.016, 4.297, 5.584], [0.172, 10.679, 6.613], [4.399, 3.658, 6.202], [7.899, 7.264, 4.44], [5.144, 10.793, 9.677], [9.443, 7.837, 0.064]], "Si": [[1.595, 2.378, 8.504], [9.697, 6.385, 7.755]], "Sn": [[4.808, 3.238, 8.25], [1.866, 6.944, 4.43], [3.535, 3.946, 2.604], [6.093, 3.743, 1.043], [2.684, 7.934, 0.938], [8.409, 9.036, 9.6], [1.151, 1.56, 2.315], [5.027, 6.975, 3.588], [6.117, 4.114, 5.145], [6.934, 1.001, 9.463], [6.006, 1.13, 2.982]], "W": [[4.268, 9.324, 8.641], [7.82, 8.989, 4.023]]}}, "structure_relaxed_by_dft": {"cubic_cell_side_angstrom": 10.907, "positions_angstrom": {"In": [[4.126, 1.006, 0.214], [7.178, 5.995, 9.144], [5.91, 8.834, 1.059], [0.699, 8.863, 7.4], [9.261, 5.657, 4.502], [9.874, 3.47, 10.096], [10.9, 4.573, 2.203], [0.336, 10.44, 4.622], [0.671, 10.647, 10.456], [4.275, 5.998, 7.02], [10.378, 8.532, 1.97], [8.87, 0.821, 1.542], [8.863, 2.443, 4.606], [3.772, 9.838, 3.817], [2.061, 3.897, 5.517], [2.618, 4.37, 10.444], [0.194, 6.78, 10.346], [8.07, 6.6, 1.321], [6.473, 0.485, 6.159], [9.653, 0.644, 7.802]], "O": [[0.73, 5.186, 4.151], [8.546, 1.311, 6.238], [7.92, 8.708, 2.0], [9.215, 5.126, 8.671], [4.744, 7.649, 8.188], [3.309, 5.812, 3.298], [2.068, 6.233, 0.144], [4.549, 2.268, 1.919], [1.386, 7.792, 2.597], [7.565, 9.714, 5.618], [6.049, 4.88, 7.893], [8.728, 1.966, 9.328], [6.057, 6.705, 1.889], [1.45, 2.596, 6.918], [7.219, 2.205, 1.65], [7.701, 10.451, 8.258], [5.938, 8.872, 3.695], [1.01, 8.471, 5.393], [4.908, 10.138, 7.202], [3.146, 2.135, 9.066], [10.286, 5.11, 0.319], [0.591, 1.174, 8.955], [10.228, 9.749, 9.026], [2.438, 2.756, 3.814], [4.945, 0.411, 4.566], [7.761, 0.136, 3.239], [4.064, 8.728, 10.57], [7.426, 4.919, 0.11], [6.854, 7.855, 10.246], [9.704, 9.266, 3.844], [1.964, 10.814, 3.348], [5.657, 2.531, 10.225], [10.067, 6.283, 6.222], [4.303, 4.596, 0.76], [1.816, 3.582, 1.47], [0.974, 3.656, 9.345], [9.227, 3.939, 3.234], [7.774, 10.654, 10.885], [1.107, 8.681, 0.049], [10.582, 10.554, 1.4], [2.481, 9.482, 8.432], [6.669, 2.23, 4.583], [3.622, 7.987, 4.789], [0.211, 7.042, 8.333], [8.48, 7.471, 8.137], [2.418, 5.852, 6.12], [6.086, 1.806, 7.744], [9.765, 6.513, 2.539], [5.544, 6.045, 5.301], [5.576, 4.297, 3.131], [10.402, 2.286, 1.063], [3.557, 4.751, 8.646], [10.594, 1.392, 3.732], [2.137, 0.809, 0.648], [4.057, 8.365, 2.235], [5.176, 10.717, 1.647], [8.018, 4.305, 5.583], [0.189, 10.684, 6.612], [4.4, 3.641, 6.189], [7.886, 7.247, 4.384], [5.149, 10.766, 9.672], [9.415, 7.824, 0.059]], "Si": [[1.589, 2.374, 8.492], [9.693, 6.387, 7.741]], "Sn": [[4.809, 3.236, 8.237], [1.86, 6.928, 4.443], [3.534, 3.948, 2.599], [6.1, 3.745, 1.05], [2.682, 7.915, 0.957], [8.394, 9.032, 9.589], [1.155, 1.551, 2.3], [5.028, 6.977, 3.592], [6.118, 4.106, 5.141], [6.929, 1.005, 9.455], [5.989, 1.123, 2.984]], "W": [[4.258, 9.321, 8.645], [7.814, 8.995, 4.005]]}}, "run_times": ["melt and quench on the learned potential PET-MAD-S 1.6 (with VASP's single points, to correct its pressure), 6 runs (97 to 104 atoms): 2,219 to 4,757 s each on 16 vCPUs (AMD EPYC, Intel Xeon).", "r²SCAN+rVV10 relaxation in VASP, 6 runs (97 to 104 atoms): 450 to 1,309 s each on 16 vCPUs (AMD EPYC, Intel Xeon).", "r²SCAN response to a field in VASP, 4 runs (97 to 104 atoms): 2,284 to 3,714 s each on 16 vCPUs (AMD EPYC).", "r²SCAN+rVV10 force constants in VASP, 4 runs (97 to 104 atoms): 786 to 1,519 s each on 16 vCPUs (AMD EPYC, Intel Xeon).", "r²SCAN+rVV10 elastic constants in VASP, 6 runs (97 to 104 atoms): 1,284 to 2,094 s each on 16 vCPUs (AMD EPYC, Intel Xeon).", "HSE06 levels in VASP, 4 runs (97 to 104 atoms): 217 to 368 s each on 16 vCPUs (AMD EPYC, Intel Xeon).", "r²SCAN optical spectrum in VASP, 4 runs (97 to 104 atoms): 1,771 to 1,927 s each on 16 vCPUs (AMD EPYC)."]}